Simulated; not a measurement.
{"formula": "La2Pd3Zn2", "space_group": "C2/m", "property": "relaxed structure and formation energy", "method": {"name": "r²SCAN", "program": "dft", "known_error": "On alloys and other crystals with few anions or none in our tests, it missed measured formation enthalpies by 0.05 eV per atom and volumes by 1.5% on average. Its competing phases and elements may have used any of our builds. Put on one zero, their energies agreed within 0.13 meV per atom in nine of ten, but about one magnetic run in fifty ended in another state."}, "notes": ["A learned potential took the relaxation's first steps, and DFT finished it. No distortion of lower symmetry was looked for, except any that an order of spins or orbitals brings, so the crystal may be unstable against one.", "The hull is built from a list of measured and predicted phases of these elements, in the same method. Most of those were relaxed by a learned potential and then loosely by DFT, which in a few left the potential's cell as it was.", "In our tests the cohesive energies of 22 transition metals missed by 0.4 eV per atom on average, and a compound carries its elements' errors in proportion.", "The states at the Fermi level are averaged over about 0.1 eV.", "A label such as Pd1 counts that element's sites, in the structure's order.", "The formation energy is relative to double hcp La, fcc Pd (ferromagnetic in r²SCAN, unlike the real metal; the moments lower that metal by about 10 meV per Pd atom) and hcp Zn."], "structure": {"cell": {"a": 10.772, "b": 4.026, "c": 7.098, "beta": 110.69}, "sites": [["La", "4i", 0.3742, 0, 0.2425], ["Pd", "2a", 0, 0, 0], ["Pd", "4i", 0.1275, 0, 0.4379], ["Zn", "4i", 0.348, 0, 0.775]], "relaxed_in": "r²SCAN", "before_relaxation": {"source": "a calculated one from the Alexandria database", "space_group": "C2/m", "cell": {"a": 10.796, "b": 4.056, "c": 7.146, "beta": 110.66}, "sites": [["La", "4i", 0.375, 0, 0.2416], ["Pd", "2a", 0, 0, 0], ["Pd", "4i", 0.1247, 0, 0.4395], ["Zn", "4i", 0.3467, 0, 0.775]]}}, "values": {"formation_energy_eV_per_atom": -0.669, "energy_above_hull_meV_per_atom": 90, "cohesive_energy_eV_per_atom": 3.97, "band_gap_eV": 0.0, "states_at_fermi_level_per_eV_per_atom": 0.57, "unenhanced_sommerfeld_coefficient_mJ_per_K2_per_mol_of_atoms": 1.35, "density_g_per_cm3": 8.39, "volume_Å3_per_atom": 20.57, "magnetic_order": "none", "dimensions_of_bonding": 3, "is_polar": false, "nearest_neighbours_Å": {"Pd–Zn": 2.59, "La–Pd": 3.04}, "neighbours": {"La": "8 Pd at 3.04 to 3.78 Å, 4 Zn (1 at 3.04, 2 at 3.10 and 1 at 3.23 Å) and 5 La (1 at 3.70, 2 at 4.03 and 2 at 4.07 Å) [1 more Zn at 3.89 Å]", "Pd1": "4 Zn at 2.73 Å, 2 Pd at 2.92 Å and 4 La at 3.24 Å", "Pd2": "3 Zn (2 at 2.59 and 1 at 2.71 Å), 4 Pd (1 at 2.92, 1 at 3.17 and 2 at 3.19 Å) and 5 La (2 at 3.04, 2 at 3.28 and 1 at 3.40 Å) [distorted cuboctahedron]", "Zn": "5 Pd (2 at 2.59, 1 at 2.71 and 2 at 2.73 Å) and 4 La (1 at 3.04, 2 at 3.10 and 1 at 3.23 Å)"}, "shortest_distances_of_other_pairs_Å": {"Zn–Zn": 3.68}, "lowest_mixture_of_other_formulas": [{"formula": "La6Pd13Zn4", "space_group": "Im-3m", "share_of_atoms": 0.365, "formation_energy_eV_per_atom": -0.825, "structure_is_from": "the Materials Project"}, {"formula": "La3Pd4Zn4", "space_group": "Immm", "share_of_atoms": 0.349, "formation_energy_eV_per_atom": -0.721, "structure_is_from": "the Materials Project"}, {"formula": "LaPdZn", "space_group": "Pnma", "share_of_atoms": 0.286, "formation_energy_eV_per_atom": -0.723, "structure_is_from": "the Materials Project"}], "energy_above_that_mixture_meV_per_atom": 90}, "notes_on_the_results": {"notes": ["Another structure of this formula, one from Alexandria in space group Cmcm, lies 81 meV per atom below the crystal. That structure has a formation energy of −0.750 eV per atom and 21.0 Å³ per atom, and is listed with 14 atoms in its primitive cell. On its own mesh of k-points, that structure's gap is zero in r²SCAN.", "No lower state came from starting with parallel or opposed spins. The first, coarse run had moments, which died in the relaxation."]}, "run_times": {"relaxation_and_ground_state": ["The learned potential PET-MAD, first guess at the structure, which DFT may not use (7 atoms): 14 s on 4 vCPUs (Intel Xeon).", "r²SCAN single point, 9 runs (7 atoms): from 8 s (288 k-points, light settings) to 32 s (576 k-points) on 4 vCPUs, summing to 2.9 min.", "r²SCAN single point, 4 runs (14 atoms, spin-polarised, light settings): from 12 s (120 k-points) to 19 s (144 k-points) on 16 vCPUs, summing to 60 s.", "r²SCAN relaxation, 2 runs (7 atoms, 288 k-points, spin-polarised, 7 steps): 53 to 74 s each on 16 vCPUs (Intel Xeon).", "r²SCAN single point with band energies (7 atoms, 300 k-points, bands at 424 k-points): 21 s on 16 vCPUs (Intel Xeon).", "Together these used 68 vCPU-minutes."]}}